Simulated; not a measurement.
{"formula": "NaSr3TaS6", "space_group": "R-3c", "property": "refractive index and optical absorption", "method": {"name": "r²SCAN by independent particles, moved to HSE06's gap, without excitons, local fields, phonons or spin–orbit coupling", "program": "dft", "known_error": "In our tests on 54 crystals with direct gaps over 1.2 eV, it missed the refractive index measured below the gap by 3% on average, while Abbe numbers were about a quarter too high, and absorption near the edge was often only half the measured."}, "notes": ["The onsets share the error of HSE06's gap. In our tests on 150 semiconductors to which it gave 1 to 4 eV, HSE06 missed the measured gap by 0.3 eV on average, and was up to about 1 eV too narrow in ionic ones.", "The remaining notes are on the crystal's structure and ground state.", "The gap in r²SCAN is typically 20 to 30% too narrow, by our tests.", "With spin–orbit coupling a gap in r²SCAN is usually too narrow, so it needn't be nearer the real one than the gap without."], "caution": "Some of these results are doubtful; see the notes after them.", "values": {"refractive_index_at_long_wavelengths": 2.53, "electronic_permittivity": 6.39, "refractive_index_at_589_nm": 3.04, "refractive_index_at_589_nm_by_polarisation": {"across c": 3.14, "along c": 2.83}, "birefringence_at_long_wavelengths": 0.087, "birefringence_at_589_nm": 0.317, "abbe_number": null, "onset_of_direct_absorption_at_1_per_μm_eV": 2.2, "onset_above_band_gap_eV": 0.02, "onset_of_direct_absorption_at_10_per_μm_eV": 2.36, "direct_absorption_at_589_nm_per_μm": 0, "efficiency_of_an_ideal_solar_cell_0.5_μm_thick_by_direct_absorption_percent": 18.4}, "structure": {"cell": {"a": 11.465, "c": 13.835}, "sites": [["Na", "6a", 0, 0, 0.25], ["Sr", "18e", 0.3735, 0, 0.25], ["Ta", "6b", 0, 0, 0], ["S", "36f", 0.0292, 0.1878, 0.3967]], "relaxed_in": "r²SCAN", "starting_structure": "a guess, made by putting other elements into another crystal's structure, and relaxing or resizing it with learned potentials"}, "ground_state": {"method": "r²SCAN", "program": "dft", "energy_above_hull_meV_per_atom": 6, "magnetic_order": "none"}, "notes_on_the_results": {"notes": ["Every transition is moved up by 0.52 eV, which makes the least direct gap 2.18 eV, as in HSE06. That is also its band gap.", "The transition across r²SCAN's least direct gap, at Γ, is weak: its Kane energy 2|p|²/m is 0.54 eV, as a mean over polarisations (0.75 across c and 0.12 along c). Several states lie at each end, and the Kane energy is summed over those at one end. The first transition at that point whose mean Kane energy is 1 eV or more lies 0.70 eV higher.", "Some polarisation reaches 1 per μm at 2.19 eV, and at 2.28 eV all of them do, a spread of 0.09 eV. By axis, it is first reached at 2.19 eV across c and 2.28 eV along c.", "Up to 9 eV, the mean ε₂, smoothed by 0.1 eV, has peaks of 8.1 at 3.0 eV, 4.0 at 4.1 eV and 6.8 at 7.0 eV.", "The mean index rises by 0.3615 from 656 to 486 nm, for an Abbe number of 5.7, which doesn't count, since the crystal absorbs at or near those wavelengths.", "Sunlight (AM1.5G) offers 11.0 mA/cm² above the band gap of 2.18 eV, of which a film 500 nm thick on a mirror, with no reflection at its front, absorbs 10.6. With only the radiative loss of a perfect absorber with that gap, a film's efficiency would be 18.4%.", "Spin–orbit coupling, which is left out, narrows the least direct gap by 0.17 eV, and may move the onsets by as much. The absorption at 589 nm could then be much stronger."]}, "run_times": {"this_property": ["HSE06 single point with band energies (22 atoms, 3×3×3 k-mesh, bands at 3 k-points): 22 s on 16 vCPUs (AMD EPYC).", "r²SCAN single point with independent-particle optics (22 atoms, 32 k-points, 225 bands, k·p interpolation between the k-points): 61 s on 4 vCPUs (AMD EPYC).", "r²SCAN single point with independent-particle optics (22 atoms, 32 k-points, 1 k-point for the optics, 78 empty bands): 15 s on 4 vCPUs (AMD EPYC).", "Together these used 11 vCPU-minutes."]}}